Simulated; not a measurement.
{"formula": "CaInAlF6", "space_group": "P312", "property": "phonon spectrum", "method": {"name": "harmonic phonons by finite displacements in r²SCAN", "program": "Our DFT code for the forces and phonopy 4.13 for the interpolation, with our own scripts for the force constants and sums", "known_error": "In our tests of r²SCAN, 11 of 136 crystals with a measured structure had an imaginary mode, and in 7 crystals whose lowest mode was at 20i to 73i cm⁻¹, VASP's lay within 9 cm⁻¹ of it."}, "notes": ["The force constants are from frozen waves at 4 distinct wavevectors, on a superlattice that is at least 11 Å across.", "The LO–TO splitting is from Born charges and ε∞ found by perturbation theory in our DFT code with r²SCAN.", "The optical frequencies at Γ are without the shift of the longitudinal modes.", "The zone's boundary is listed only where a wave doubles the cell.", "The dispersion's lines are in the reciprocal axes of the conventional cell, and run from Γ up to the wave that doubles the primitive cell. A point with * is interpolated, which is least sure for the lowest branches, and can make a real mode imaginary. At ζ = 0 the longitudinal modes have their shift for that direction.", "A negative frequency is an imaginary one.", "The remaining notes are on the crystal's structure and ground state.", "The gap of a halide in r²SCAN is typically 25 to 35% too narrow, by our tests."], "caution": "Some of these results are doubtful; see the notes after them.", "structure": {"cell": {"a": 5.573, "c": 5.645}, "sites": [["Ca", "1a", 0, 0, 0], ["In", "1d", "1/3", "2/3", 0.5], ["Al", "1e", "2/3", "1/3", 0], ["F", "6l", 0.3904, 0.0725, 0.8172]], "relaxed_in": "r²SCAN", "starting_structure": "a calculated one from the Alexandria database"}, "values": {"has_imaginary_modes": true, "most_imaginary_frequency_cm-1": -16, "most_imaginary_at": "M", "highest_frequency_cm-1": 635, "optical_frequencies_at_gamma_cm-1": [41, 56, 56, 77, 121, 121, 198, 218, 242, 242, 273, 273, 350, 350, 358, 358, 402, 403, 406, 406, 521, 539, 560, 560], "highest_longitudinal_frequency_at_gamma_cm-1": 635, "frequencies_at_zone_boundary_cm-1": {"M": [-16, 27, 44, 58, 61, 69, 117, 148, 168, 179, 196, 226, 241, 267, 282, 349, 352, 372, 375, 393, 401, 409, 428, 528, 538, 561, 627], "L": [22, 36, 43, 43, 48, 82, 111, 156, 157, 171, 183, 226, 241, 262, 291, 349, 359, 365, 374, 397, 401, 419, 425, 525, 547, 568, 587], "A": [41, 41, 45, 45, 64, 89, 99, 119, 119, 206, 227, 243, 243, 283, 283, 356, 356, 359, 359, 400, 400, 401, 417, 519, 555, 555, 630]}, "dispersion_cm-1": {"(ζ, 0, 0)": {"ζ = 0": [0, 0, 0, 41, 56, 77, 82, 121, 121, 198, 218, 242, 244, 273, 305, 350, 350, 358, 362, 402, 403, 406, 434, 521, 539, 560, 635], "ζ = 1/4*": [1, 27, 42, 58, 59, 80, 102, 121, 129, 188, 210, 245, 247, 274, 283, 351, 351, 363, 366, 397, 404, 412, 429, 524, 538, 561, 631], "ζ = 1/2": [-16, 27, 44, 58, 61, 69, 117, 148, 168, 179, 196, 226, 241, 267, 282, 349, 352, 372, 375, 393, 401, 409, 428, 528, 538, 561, 627]}, "(ζ, ζ, 0)": {"ζ = 0": [0, 0, 0, 41, 56, 77, 82, 121, 121, 198, 218, 242, 244, 273, 305, 350, 350, 358, 362, 402, 403, 406, 434, 521, 539, 560, 635], "ζ = 1/3*": [35, 45, 48, 50, 64, 77, 130, 135, 160, 179, 196, 232, 242, 262, 284, 345, 354, 363, 386, 386, 402, 404, 429, 525, 542, 591, 601], "ζ = 1/2": [-16, 27, 44, 58, 61, 69, 117, 148, 168, 179, 196, 226, 241, 267, 282, 349, 352, 372, 375, 393, 401, 409, 428, 528, 538, 561, 627]}, "(0, 0, ζ)": {"ζ = 0": [0, 0, 0, 56, 56, 65, 110, 121, 121, 218, 221, 242, 242, 273, 273, 350, 350, 358, 358, 402, 406, 406, 415, 521, 560, 560, 630], "ζ = 1/4*": [23, 25, 42, 53, 54, 79, 105, 119, 121, 211, 226, 242, 243, 277, 278, 351, 355, 357, 359, 402, 402, 404, 416, 520, 555, 560, 630], "ζ = 1/2": [41, 41, 45, 45, 64, 89, 99, 119, 119, 206, 227, 243, 243, 283, 283, 356, 356, 359, 359, 400, 400, 401, 417, 519, 555, 555, 630]}}, "density_of_states": {"bin_width_cm-1": 40, "percent_of_modes": [7, 13, 6, 6, 7, 5, 9, 3, 8, 11, 10, 0, 0, 7, 5, 2], "percent_imaginary": 0.1}, "mean_frequency_cm-1": null, "zero_point_energy_meV_per_atom": null, "vibrational_entropy_J_per_K_mol_atoms": null, "isochoric_heat_capacity_J_per_K_mol_atoms": null}, "ground_state": {"method": "r²SCAN", "program": "our DFT code", "energy_above_hull_meV_per_atom": 85, "magnetic_order": "none"}, "notes_on_the_results": {"notes": ["There are imaginary modes at 1 of the 4 wavevectors that were calculated. The lowest calculated mode is 16i cm⁻¹ at M. It has 68% of its kinetic energy on F, 11% on In and 11% on Al. F moves furthest. So the crystal would probably distort at 0 K, unless zero-point motion prevents it. Heat can make such a structure stable, which harmonic phonons can't show.", "The sums over the modes don't count as values, since they need every mode to be real. With every imaginary mode, which is 0.1% of all, taken as a real one of the same size, the sums over the zone give a mean frequency of 275 cm⁻¹, a zero-point energy of 51.1 meV per atom, and at 298 K an entropy of 28.3 and a heat capacity of 20.8 J/(K·mol of atoms). The lowest gap in the spectrum runs from 305 to 344 cm⁻¹."]}, "run_times": {"this_property": ["Our DFT code, r²SCAN single point, 47 runs: from 9 s (9 atoms, 4×4×4 k-mesh) to 25 s (18 atoms, 32 k-points) on 4 vCPUs (AMD EPYC), summing to 13 min.", "Our DFT code, r²SCAN DFPT permittivity and Born charges with their ground state (9 atoms, 4×4×4 k-mesh, further k-points of its own for the field's response): 23 s on 4 vCPUs (AMD EPYC).", "phonopy, phonon spectrum and thermal properties from given force constants (9 atoms): 2 s on 4 vCPUs (Intel Xeon).", "phonopy, phonon density of states from given force constants (9 atoms): 2 s on 4 vCPUs (Intel Xeon).", "phonopy, phonon dispersion from given force constants (9 atoms): 1 s on 4 vCPUs (Intel Xeon).", "Together these used 56 vCPU-minutes."]}}